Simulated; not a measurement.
{"formula": "Sr5Sb3F", "space_group": "I4/mcm", "property": "band gap under pressure", "method": {"name": "r²SCAN+rVV10, from cells of slightly less and more volume with the shape and atoms relaxed, at 0 K", "program": "dft", "known_error": "In our tests of r²SCAN on nine mostly stiff crystals without moments, the gap's dE/d ln V was on average 1.0 eV from the measured one and its dE/dP 7 meV per GPa, though a soft crystal's error per GPa can be many times that."}, "notes": ["The slopes leave out spin–orbit coupling, which can change them.", "The remaining notes are on the crystal's structure and ground state.", "Without spin–orbit coupling, a narrow gap in r²SCAN+rVV10 of a compound of Sb, Te, Hg or Tl can be too wide as well as too narrow.", "With spin–orbit coupling a gap in r²SCAN+rVV10 is usually too narrow, so it needn't be nearer the real one than the gap without."], "structure": {"cell": {"a": 8.93, "c": 14.608}, "sites": [["Sr", "4c", 0, 0, 0], ["Sr", "16l", 0.1497, 0.6497, 0.1412], ["Sb", "4a", 0, 0, 0.25], ["Sb", "8h", 0.3454, 0.8454, 0], ["F", "4b", 0, 0.5, 0.25]], "relaxed_in": "r²SCAN+rVV10", "starting_structure": "a guess, made by putting other elements into another crystal's structure, and relaxing or resizing it with learned potentials"}, "values": {"gap_slope_with_pressure_meV_per_GPa": -43.3, "gap_slope_with_log_volume_eV": 1.61, "least_direct_gap_slope_with_log_volume_eV": -1.34, "hydrostatic_bulk_modulus_GPa": 37.1}, "ground_state": {"method": "r²SCAN+rVV10", "program": "dft", "energy_above_hull_meV_per_atom": 0, "band_gap_eV": 0.96, "band_gap_with_spin_orbit_eV": 0.79, "magnetic_order": "none"}, "notes_on_the_results": {"notes": ["With 2% less and more volume (steps of 0.02 in ln V), and the shape and atoms relaxed, the pressure changes by +0.77 and −0.71 GPa, which is a bulk modulus of 37.1 GPa. Each 1% of volume changes a by 0.33% and c by 0.34%.", "The r²SCAN+rVV10 gap changes by −34 meV when squeezed and by +30 meV when stretched, so dE/d ln V is 1.61 eV and dE/dP is −43.3 meV per GPa.", "The least direct gap changes by +25 meV when squeezed and by −28 meV when stretched, so its dE/d ln V is −1.34 eV and its dE/dP is 36.0 meV per GPa."]}, "run_times": {"this_property": ["r²SCAN+rVV10 relaxation in a fixed cell, 5 runs (18 atoms, 75 k-points): from 11 s (1 step) to 21 s (4 steps) on 16 vCPUs (AMD EPYC), summing to 77 s.", "r²SCAN+rVV10 single point with band energies, 3 runs (18 atoms, bands at 16 k-points): from 7 s to 12 s (both of those: 75 k-points) on 16 vCPUs (AMD EPYC), summing to 30 s.", "Together these used 29 vCPU-minutes."]}}